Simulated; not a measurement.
{"formula": "Y2PtAgAl4", "space_group": "Amm2", "property": "plasma frequency and Fermi velocity", "method": {"name": "r²SCAN", "program": "The DFT code and BoltzTraP2 26.3.1", "known_error": "In our tests on 28 metals, its plasma frequencies missed the measured ones by 13% in the median and were mostly too high, most of all in the magnets Fe and FeSn, at 1.7 and 2.6 times the measured."}, "notes": ["BoltzTraP2 interpolated the bands from 630 irreducible k-points. The sums over the Fermi surface are at 300 K, without spin–orbit coupling. The plasma frequency is Drude's, unscreened. All electrons are taken to have one mean free path λ, which isn't calculated. Correlations that make electrons heavier are left out."], "values": {"plasma_frequency_eV": 3.29, "rms_fermi_velocity_1e5_m_per_s": 5.43, "resistivity_times_mean_free_path_1e-16_ohm_m2": 27.3, "lowest_plasma_frequency_eV": 2.25, "highest_plasma_frequency_eV": 3.92, "resistivity_times_mean_free_path_along_best_axis_1e-16_ohm_m2": 19.4, "resistivity_times_mean_free_path_along_worst_axis_1e-16_ohm_m2": 50.1}, "structure": {"cell": {"a": 6.828, "b": 4.364, "c": 10.29}, "sites": [["Y", "2a", 0, 0, 0], ["Y", "2b", 0.5, 0, 0.1523], ["Pt", "2a", 0, 0, 0.2831], ["Ag", "2b", 0.5, 0, 0.8678], ["Al", "4c", 0.192, 0, 0.7123], ["Al", "4c", 0.2986, 0, 0.4388]], "relaxed_in": "r²SCAN", "starting_structure": "a calculated one from the Open Quantum Materials Database"}, "ground_state": {"method": "r²SCAN", "program": "dft", "energy_above_hull_meV_per_atom": 28, "magnetic_order": "none"}, "notes_on_the_results": {"notes": ["The plasma frequency is 3.92 eV along b, 3.46 along c and 2.25 along a, with a root mean square of 3.29. On their own k-mesh, these sums have 0.27 states per eV and atom at the Fermi level.", "The resistivity times λ is 19.4 × 10⁻¹⁶ Ω m² along b, 26.1 along c and 50.1 along a, with a harmonic mean of 27.3."]}, "run_times": {"this_property": ["r²SCAN single point with band energies (8 atoms, 288 k-points, bands at 102 k-points): 22 s on 4 vCPUs (AMD EPYC).", "r²SCAN single point with band energies, 4 runs (8 atoms, 288 k-points): from 10 s (bands at 240 k-points) to 14 s (bands at 630 k-points) on 16 vCPUs (AMD EPYC), summing to 49 s.", "BoltzTraP2, band interpolation and Boltzmann transport, 3 runs (8 atoms, 4 bands): from 5 s (102 irreducible k-points) to 7 s (630 irreducible k-points) on 4 vCPUs (AMD EPYC), summing to 17 s.", "Together these used 16 vCPU-minutes."]}}